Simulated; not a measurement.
{"formula": "TiCrAl", "space_group": "Amm2", "property": "plasma frequency and Fermi velocity", "method": {"name": "r²SCAN", "program": "The DFT code and BoltzTraP2 26.3.1", "known_error": "In our tests on 28 metals, its plasma frequencies missed the measured ones by 13% in the median and were mostly too high, most of all in the magnets Fe and FeSn, at 1.7 and 2.6 times the measured."}, "notes": ["BoltzTraP2 interpolated the bands from 1177 irreducible k-points. The sums over the Fermi surface are at 300 K, without spin–orbit coupling, averaged over magnetic domains. The plasma frequency is Drude's, unscreened. All electrons are taken to have one mean free path λ, which isn't calculated. Correlations that make electrons heavier are left out.", "These are the figures of the magnetic order that is given, and can change much with that order.", "The remaining notes are on the crystal's structure and ground state.", "r²SCAN puts the magnetic metals Cr, Fe and Co too low in energy beside many of their compounds, so one that has been made can seem unstable, most of all where that element is among its competing phases.", "r²SCAN can give a metal moments that are too large, or that the real one lacks, and can choose the wrong order.", "r²SCAN's large moments on Cr made several metals' volumes over 5% too large in our tests."], "caution": "The crystal's structure or ground state is in some doubt; see the notes after the results.", "structure": {"cell": {"a": 8.331, "b": 5.126, "c": 8.763}, "sites": [["Ti", "4c", 0.1827, 0, 0], ["Ti", "4c", 0.3067, 0, 0.3417], ["Cr", "2a", 0, 0, 0.5082], ["Cr", "2b", 0.5, 0, 0.8393], ["Cr", "4d", 0, 0.2291, 0.2587], ["Al", "4c", 0.2452, 0, 0.6772], ["Al", "4e", 0.5, 0.245, 0.0835]], "relaxed_in": "r²SCAN", "starting_structure": "a calculated one from the Materials Project"}, "values": {"plasma_frequency_eV": 1.03, "rms_fermi_velocity_1e5_m_per_s": 0.96, "resistivity_times_mean_free_path_1e-16_ohm_m2": 47.7, "lowest_plasma_frequency_eV": 0.97, "highest_plasma_frequency_eV": 1.08, "resistivity_times_mean_free_path_along_best_axis_1e-16_ohm_m2": 44.1, "resistivity_times_mean_free_path_along_worst_axis_1e-16_ohm_m2": 52.7}, "ground_state": {"method": "r²SCAN", "program": "dft", "energy_above_hull_meV_per_atom": 136, "magnetic_order": "antiferromagnetic"}, "notes_on_the_results": {"notes": ["The plasma frequency is 1.08 eV along c, 1.03 along a and 0.97 along b, with a root mean square of 1.03. On their own k-mesh, these sums have 0.68 states per eV and atom at the Fermi level.", "The resistivity times λ is 44.1 × 10⁻¹⁶ Ω m² along c, 47.2 along a and 52.7 along b, with a harmonic mean of 47.7.", "The remaining notes are on the crystal's structure and ground state.", "In its magnetic order, a distortion strains the crystal by up to 0.9% and shifts atoms by up to 0.09 Å, which is averaged out in the structure that is given."]}, "run_times": {"this_property": ["r²SCAN single point with band energies, 9 runs (24 atoms, 240 k-points, spin-polarised): from 76 s (bands at 70 k-points) to 7.0 min (bands at 320 k-points) on 16 vCPUs, summing to 30 min.", "BoltzTraP2, band interpolation and Boltzmann transport, 4 runs (24 atoms, 22 bands): from 6 s (172 irreducible k-points) to 12 s (1,177 irreducible k-points) on 4 vCPUs (AMD EPYC), summing to 32 s.", "Together these used 8.2 vCPU-hours."]}}